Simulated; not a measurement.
{"formula": "LiNiO2", "space_group": "P2_1/c", "property": "altermagnetism and spin splitting", "method": {"name": "r²SCAN+U (U = 2.4 eV on Ni)", "program": "dft", "known_error": "Its classing of a given order agreed with a second analysis for all 137 antiferromagnets in our tests, so it is as sure as the calculated order and structure."}, "notes": ["In the calculated order, spins are opposed in half of the Ni–Ni pairs at 2.85 Å and in all at 2.92 Å. The real crystal's pattern can be another.", "The remaining notes are on the crystal's structure and ground state.", "In our tests on oxides, the gap in r²SCAN with a U missed measured ones by 0.5 eV on average, and was about as often too wide as too narrow.", "r²SCAN+U can choose the wrong magnetic order, or give one to a crystal that really has none."], "structure": {"cell": {"a": 4.926, "b": 2.919, "c": 4.887, "beta": 107.5}, "sites": [["Li", "2a", 0, 0, 0], ["Ni", "2d", 0.5, 0, 0.5], ["O", "4e", 0.2758, 0.0506, 0.753]], "relaxed_in": "r²SCAN+U (U = 2.4 eV on Ni)", "starting_structure": "a calculated one from the Open Quantum Materials Database"}, "values": {"is_altermagnet": false, "largest_spin_moment_within_a_sphere_μB": 0.99, "best_other_order_less_best_altermagnet_meV_per_magnetic_atom": -2.6}, "ground_state": {"method": "r²SCAN+U", "program": "dft", "energy_above_hull_meV_per_atom": 4, "magnetic_order": "antiferromagnetic"}, "notes_on_the_results": {"notes": ["It isn't an altermagnet, since a translation takes one spin's atoms to the other's, which makes the two spins' bands the same at every k-point. Of the orders that were searched, the best altermagnet lies 2.6 meV per Ni higher. That compares the best order of each sort on the structure and k-points of the search's rougher runs, and so leaves out what each gains by relaxing."]}}